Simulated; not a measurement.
{"formula": "La6ZnSb15", "space_group": "Imm2", "property": "relaxed structure and formation energy", "method": {"name": "r²SCAN+rVV10", "program": "dft"}, "notes": ["A learned potential took the relaxation's first steps, and DFT finished it. No distortion of lower symmetry was looked for, except any that an order of spins or orbitals brings, so the crystal may be unstable against one.", "The values with spin–orbit coupling rest on a further run, with no atom moved. All the others leave it out.", "The hull is built from a list of measured and predicted phases of these elements, in the same method. Most of those were relaxed by a learned potential and then loosely by DFT, which in a few left the potential's cell as it was.", "The states at the Fermi level are averaged over about 0.1 eV.", "A label such as La1 counts that element's sites, in the structure's order.", "The formation energy is relative to double hcp La, hcp Zn and rhombohedral Sb.", "Our list of phases has no other structure of this formula, so none was compared."], "values": {"formation_energy_eV_per_atom": -0.872, "energy_above_hull_meV_per_atom": 0, "cohesive_energy_eV_per_atom": 4.01, "band_gap_eV": 0.0, "states_at_fermi_level_per_eV_per_atom": 0.27, "unenhanced_sommerfeld_coefficient_mJ_per_K2_per_mol_of_atoms": 0.63, "density_g_per_cm3": 6.88, "volume_Å3_per_atom": 29.92, "magnetic_order": "none", "formation_energy_with_spin_orbit_eV_per_atom": -0.875, "band_gap_with_spin_orbit_eV": 0.0, "states_at_fermi_level_with_spin_orbit_per_eV_per_atom": 0.27, "dimensions_of_bonding": 3, "is_polar": true, "nearest_neighbours_Å": {"Zn–Sb": 2.65, "Sb–Sb": 2.86, "La–Zn": 3.21, "La–Sb": 3.27}, "neighbours": {"La1": "1 Zn at 3.21 Å and 9 Sb at 3.30 to 3.54 Å", "La2": "9 Sb at 3.29 to 3.44 Å", "La3": "10 Sb at 3.27 to 3.81 Å", "Zn": "6 Sb (2 at 2.65, 2 at 2.71 and 2 at 3.44 Å) and 2 La at 3.21 Å", "Sb1": "4 Sb (2 at 2.99 and 2 at 3.33 Å) and 4 La (2 at 3.33 and 2 at 3.46 Å)", "Sb2": "5 Sb (1 at 2.86 and 4 at 3.08 Å) and 2 La at 3.81 Å [1 more Sb at 3.79 Å]", "Sb3": "5 Sb (1 at 2.86 and 4 at 3.20 Å), 2 Zn at 3.44 Å and 2 La at 3.59 Å", "Sb4": "2 Zn at 2.71 Å (105° apart), 2 Sb at 3.33 Å and 4 La at 3.39 Å", "Sb5": "2 Sb at 2.99 Å (92° apart) and 4 La at 3.44 Å", "Sb6": "1 Zn at 2.65 Å, 4 Sb (2 at 3.03 and 2 at 3.20 Å) and 3 La (2 at 3.36 and 1 at 3.54 Å)", "Sb7": "4 Sb (2 at 3.03 and 2 at 3.08 Å) and 3 La (1 at 3.34 and 2 at 3.41 Å)", "Sb8 and Sb10": "4 Sb at 3.03 to 3.09 Å and 4 La at 3.35 to 3.44 Å", "Sb9": "6 La (2 at 3.27, 2 at 3.29 and 2 at 3.30 Å) [trigonal prism]"}, "lowest_mixture_of_other_formulas": [{"formula": "LaSb2", "space_group": "Cmce", "share_of_atoms": 0.545, "formation_energy_eV_per_atom": -1.043, "structure_is_from": "the Materials Project"}, {"formula": "La2ZnSb4", "space_group": "P-4m2", "share_of_atoms": 0.318, "formation_energy_eV_per_atom": -0.947, "structure_is_from": "the Materials Project"}, {"formula": "Sb", "share_of_atoms": 0.136}], "energy_above_that_mixture_meV_per_atom": -2}, "structure": {"cell": {"a": 4.317, "b": 19.57, "c": 15.58}, "sites": [["La", "4d", 0, 0.1327, 0], ["La", "4d", 0, 0.137, 0.2736], ["La", "4d", 0, 0.3261, 0.1325], ["Zn", "2a", 0, 0, 0.8784], ["Sb", "2a", 0, 0, 0.1468], ["Sb", "2b", 0, 0.5, 0.0232], ["Sb", "2b", 0, 0.5, 0.2066], ["Sb", "2b", 0, 0.5, 0.4838], ["Sb", "2b", 0, 0.5, 0.7798], ["Sb", "4d", 0, 0.1075, 0.7749], ["Sb", "4d", 0, 0.108, 0.4849], ["Sb", "4d", 0, 0.296, 0.9205], ["Sb", "4d", 0, 0.2993, 0.6353], ["Sb", "4d", 0, 0.3015, 0.3492]], "relaxed_in": "r²SCAN+rVV10", "before_relaxation": {"source": "a calculated one from the Alexandria database", "space_group": "Imm2", "cell": {"a": 4.344, "b": 19.732, "c": 15.656}, "sites": [["La", "4d", 0, 0.133, 0], ["La", "4d", 0, 0.1374, 0.273], ["La", "4d", 0, 0.3265, 0.1321], ["Zn", "2a", 0, 0, 0.8786], ["Sb", "2a", 0, 0, 0.1475], ["Sb", "2b", 0, 0.5, 0.021], ["Sb", "2b", 0, 0.5, 0.2051], ["Sb", "2b", 0, 0.5, 0.4865], ["Sb", "2b", 0, 0.5, 0.7824], ["Sb", "4d", 0, 0.1079, 0.7746], ["Sb", "4d", 0, 0.1085, 0.4845], ["Sb", "4d", 0, 0.2958, 0.9201], ["Sb", "4d", 0, 0.2988, 0.635], ["Sb", "4d", 0, 0.3015, 0.3489]]}}, "notes_on_the_results": {"notes": ["The relaxed crystal is itself among the listed phases, one from Alexandria.", "No lower state came from starting with parallel or opposed spins."], "on_the_method": {"known_error": "On compounds with a large volume per atom in our tests, it missed measured formation enthalpies by 0.06 eV per atom and volumes by 1.7% on average. Its competing phases and elements may have used any of our builds. Put on one zero, their energies agreed within 0.13 meV per atom in nine of ten, but about one magnetic run in fifty ended in another state."}}, "run_times": {"relaxation_and_ground_state": ["The learned potential PET-MAD, first guess at the structure, which DFT may not use (22 atoms): 12 s on 4 vCPUs (AMD EPYC).", "r²SCAN+rVV10 single point, 12 runs: from 23 s (22 atoms, 80 k-points, light settings) to 98 s (44 atoms, 40 k-points, spin-polarised, light settings) on 16 vCPUs, summing to 10 min.", "r²SCAN+rVV10 relaxation (22 atoms, 81 k-points, 6 steps): 89 s on 16 vCPUs (Intel Xeon).", "r²SCAN+rVV10 single point with band energies (22 atoms, 81 k-points, bands at 100 k-points): 56 s on 16 vCPUs (AMD EPYC).", "r²SCAN+rVV10 single point with density of states (22 atoms, 48 k-points, 384-point k-mesh for the density of states): 41 s on 16 vCPUs (AMD EPYC).", "r²SCAN+rVV10+SOC single point with density of states (22 atoms, 48 k-points, 384-point k-mesh for the density of states): 3.4 min on 16 vCPUs (Intel Xeon).", "Together these used 4.5 vCPU-hours."]}}